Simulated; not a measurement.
{"formula": "Ba3SnTe4", "space_group": "P4/mmm", "property": "electric field gradients and quadrupole couplings", "method": {"name": "r²SCAN+rVV10", "program": "dft", "known_error": "In our tests on 74 crystals, 83 quadrupole couplings of various elements lay typically 10% from the measured ones, and within 25% four times in five, though small ones can be far off."}, "notes": ["The gradients are for atoms at rest. Vzz is the tensor's principal value of largest size. A coupling is the size of eQVzz/h, for the isotope's tabulated quadrupole moment Q (Stone, IAEA, INDC(NDS)-0833, 2021). A site's number counts its element's sites in the structure's order.", "Spin–orbit coupling is left out, which can move the gradients at and beside Sn and Te. In our tests it moved some heavy elements' by next to nothing, and Bi's in Bi₂Se₃ by over half.", "The remaining notes are on the crystal's structure and ground state.", "Without spin–orbit coupling, a narrow gap in r²SCAN+rVV10 of a compound of Sb, Te, Hg or Tl can be too wide as well as too narrow.", "With spin–orbit coupling a gap in r²SCAN+rVV10 is usually too narrow, so it needn't be nearer the real one than the gap without."], "values": {"sites": {"Ba1": {"Vzz_1e21_V_per_m2": 4.98, "asymmetry": 0.0, "Vzz_axis": "along c (towards a neighbouring Te)", "isotope": "137Ba", "quadrupole_coupling_size_MHz": 28.4, "highest_NQR_line_MHz": 14.2}, "Ba2": {"Vzz_1e21_V_per_m2": 0.24, "asymmetry": 0.0, "Vzz_axis": "along c (towards a neighbouring Te)", "isotope": "137Ba", "quadrupole_coupling_size_MHz": 1.38, "highest_NQR_line_MHz": 0.688}, "Sn": {"Vzz_1e21_V_per_m2": -2.73, "asymmetry": 0.0}, "Te1": {"Vzz_1e21_V_per_m2": 1.08, "asymmetry": 0.0}, "Te2": {"Vzz_1e21_V_per_m2": -37.1, "asymmetry": 0.0}, "Te3": {"Vzz_1e21_V_per_m2": 17.2, "asymmetry": 0.0}}}, "structure": {"cell": {"a": 4.863, "c": 13.746}, "sites": [["Ba", "1a", 0, 0, 0], ["Ba", "2h", 0.5, 0.5, 0.2551], ["Sn", "1b", 0, 0, 0.5], ["Te", "1c", 0.5, 0.5, 0], ["Te", "1d", 0.5, 0.5, 0.5], ["Te", "2g", 0, 0, 0.2601]], "relaxed_in": "r²SCAN+rVV10", "starting_structure": "a calculated one from the Alexandria database"}, "ground_state": {"method": "r²SCAN+rVV10", "program": "dft", "energy_above_hull_meV_per_atom": 59, "magnetic_order": "none"}, "run_times": {"this_property": ["r²SCAN+rVV10 single point with electric field gradients (8 atoms, 128 k-points): 17 s on 4 vCPUs (AMD EPYC)."]}}